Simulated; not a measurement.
{"formula": "KCu2VCl8", "space_group": "P-1", "property": "Bader charges", "method": {"name": "r²SCAN+rVV10, with Bader's analysis of the density", "program": "our DFT code", "known_error": "In our tests on over 100 crystals, our DFT code's and VASP's mean charges of an element differed by 0.01 e in the median, and by about 0.3 e at most, in perchlorates, where our DFT code's match a calculation with all the electrons."}, "notes": ["Sites are numbered by element in the order of the structure's list, and are given only where an element's atoms differ by 0.05 e or more.", "A Bader charge is not an oxidation state: in a salt it's usually smaller, and in an alloy it also counts how the atoms share the space.", "Our own script averages the atoms' charges, and gives any maximum of the density on a bond between two like atoms of a non-metal or metalloid to those atoms.", "The remaining notes are on the crystal's structure and ground state.", "r²SCAN binds monovalent Cu in halides too weakly against divalent Cu and the metal, by 0.3 to 0.5 eV for each Cu atom in our tests against measurement. So it makes the real CuCl, CuBr and CuI unstable, and halides with less Cu too stable.", "Without a U, the gap in r²SCAN+rVV10 of a compound with moments on an open d shell can be several times too narrow.", "r²SCAN+rVV10 can choose the wrong magnetic order, or give one to a crystal that really has none."], "values": {"mean_charges_e": {"K": 0.88, "Cu": 0.87, "V": 1.89, "Cl": -0.56}, "charges_of_unlike_sites_e": {"Cl1": -0.62, "Cl2": -0.52, "Cl3": -0.54, "Cl4": -0.57}, "mean_basin_volumes_Å3": {"K": 21.8, "Cu": 13.0, "V": 8.4, "Cl": 28.4}}, "structure": {"cell": {"a": 5.932, "b": 6.391, "c": 8.089, "alpha": 72.06, "beta": 80.49, "gamma": 84.23}, "sites": [["K", "1a", 0, 0, 0], ["Cu", "2i", 0.4754, 0.5257, 0.8099], ["V", "1g", 0, 0.5, 0.5], ["Cl", "2i", 0.0834, 0.5129, 0.7743], ["Cl", "2i", 0.1605, 0.8234, 0.3688], ["Cl", "2i", 0.3521, 0.3053, 0.4586], ["Cl", "2i", 0.5069, 0.7718, 0.9581]], "relaxed_in": "r²SCAN+rVV10", "starting_structure": "a calculated one from the Alexandria database"}, "ground_state": {"method": "r²SCAN+rVV10", "program": "our DFT code", "energy_above_hull_meV_per_atom": 59, "magnetic_order": "antiferromagnetic"}, "run_times": {"this_property": ["Our DFT code, r²SCAN+rVV10 single point with Bader charges (24 atoms, 84 k-points, spin-polarised): 3.5 min on 16 vCPUs (Intel Xeon)."]}}